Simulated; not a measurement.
{"formula": "Ag3NbCl8", "space_group": "C222", "property": "effective masses", "method": {"name": "r²SCAN+rVV10 without spin–orbit coupling or phonons, as the bare bands' conductivity masses, averaged over each edge's carriers at 300 K", "program": "The DFT code and BoltzTraP2 26.3.1"}, "notes": ["A carrier's mass is the harmonic mean over directions.", "The distance to the next band is the least at one k-point, among the states within 0.1 eV of the edge.", "Values are capped at 50 mₑ. A heavier mass is only rough, and the interpolation's noise can make it far too light.", "Coordinates of k are in the reciprocal axes of the conventional cell.", "The remaining notes are on the crystal's structure and ground state.", "r²SCAN+rVV10 puts Cu's and Ag's filled d levels too high, so such a compound's gap is typically 1 to 2 eV too narrow, and can close."], "caution": "Some of these results are doubtful; see the notes after them.", "structure": {"cell": {"a": 8.708, "b": 8.251, "c": 8.487}, "sites": [["Ag", "2a", 0, 0, 0], ["Ag", "4k", 0.25, 0.25, 0.8562], ["Nb", "2d", 0, 0, 0.5], ["Cl", "4g", 0, 0.2952, 0], ["Cl", "4h", 0, 0.2819, 0.5], ["Cl", "8l", 0.1955, 0.014, 0.3017]], "relaxed_in": "r²SCAN+rVV10", "starting_structure": "a calculated one from the Alexandria database"}, "values": {"electron_mass_mₑ": 4.1, "electron_masses_by_direction_mₑ": {"along a": 3.8, "along b": 3.9, "along c": 4.7}, "electron_density_of_states_mass_mₑ": 5.5, "effective_density_of_conduction_states_at_300_K_per_cm3": 3.2e+20, "conduction_bottom_at": "zone-boundary point k = (0.5, 0.5, 0.5)", "distance_to_the_next_conduction_band_eV": 0.0, "hole_mass_mₑ": 1.2, "hole_masses_by_direction_mₑ": {"along c": 0.7, "along b": 1.0, "along a": "over 50"}, "hole_density_of_states_mass_mₑ": 3.8, "effective_density_of_valence_states_at_300_K_per_cm3": 1.9e+20, "valence_top_at": "near k = (0.12, 0.5, 0.5)", "distance_to_the_next_valence_band_eV": 0.18}, "ground_state": {"method": "r²SCAN+rVV10", "program": "dft", "energy_above_hull_meV_per_atom": 57, "magnetic_order": "none"}, "notes_on_the_results": {"notes": ["The valence band comes within 0.02 eV of its top at the zone-boundary point k = (0.5, 0.5, 0.5) too.", "Holes, whose edge lies at a point near k = (0.12, 0.5, 0.5): 0.70 mₑ along c, 1.03 along b and 640 along a, with a harmonic mean of 1.25. Their band comes within 0.02 eV of that edge at the zone-boundary point k = (0.5, 0.5, 0.5), where the gap counts as direct. Their density-of-states mass, with all bands and valleys, is 3.82 mₑ. At the edge's own wavevector, the next band lies 0.35 eV lower. Among the states within 0.1 eV of the edge, that vertical distance falls to about 0.18 eV."], "on_the_method": {"known_error": "We have no test on bands as narrow as its electrons', whose masses depend strongly on the functional, and whose real carriers often hop as small polarons, while in our tests the holes' masses of nine semiconductors were 13% off HSE06's."}}, "run_times": {"this_property": ["r²SCAN+rVV10 single point with band energies, 5 runs (12 atoms, 32 k-points): from 6 s (bands at 42 k-points) to 28 s (bands at 253 k-points) on 16 vCPUs, summing to 99 s.", "r²SCAN+rVV10 single point with band energies (12 atoms, 32 k-points, bands at 1 k-point): 16 s on 4 vCPUs (Intel Xeon).", "BoltzTraP2, band interpolation and Boltzmann transport (12 atoms, 6 bands, 513 irreducible k-points): 3 s on 4 vCPUs (AMD EPYC).", "Together these used 28 vCPU-minutes."]}}